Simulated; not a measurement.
{"formula": "MgAl2C2", "space_group": "P-3m1", "property": "infrared spectrum", "method": {"name": "r²SCAN, from the harmonic vibrations at Γ and the Born charges", "program": "dft", "known_error": "In our tests of r²SCAN on 200 measured infrared and Raman lines of 41 crystals, half of the frequencies were within 1.6% and nine in ten within 7%, soft ones worst, but no intensity was compared with a measurement."}, "notes": ["By symmetry, the optical modes are 2A1g + 2Eg, seen in Raman spectra alone; and 2A2u + 2Eu, seen in infrared spectra alone.", "The lines are at their harmonic, transverse frequencies. Stability away from Γ wasn't calculated. Intensities are areas, averaged over directions and for a mole of the formula as it's written. A relative one has the largest as 100, and is null where symmetry forbids the line. Brackets give the direction of the field that is absorbed. Only the main shares of the kinetic energy are given. A line with no motion named may still stretch bonds.", "The remaining notes are on the crystal's structure and ground state.", "The gap in r²SCAN is typically 20 to 30% too narrow, by our tests."], "values": {"infrared_active_lines": 4, "strongest_line_cm-1": 659, "its_intensity_km_per_mol": 4034, "total_intensity_km_per_mol": 6911, "highest_polar_longitudinal_frequency_cm-1": 839, "lines": [{"frequency_cm-1": 220, "symmetry": "Eu (⊥ c)", "relative_intensity": 11, "raman_active": false, "kinetic_energy": "Mg 76%, Al 16%"}, {"frequency_cm-1": 287, "symmetry": "A2u (∥ c)", "relative_intensity": 46, "raman_active": false, "kinetic_energy": "C 51%, Mg 49%"}, {"frequency_cm-1": 314, "symmetry": "Eg", "relative_intensity": null, "raman_active": true, "kinetic_energy": "Al 71%, C 29%"}, {"frequency_cm-1": 388, "symmetry": "A1g", "relative_intensity": null, "raman_active": true, "kinetic_energy": "Al 88%"}, {"frequency_cm-1": 498, "symmetry": "A2u (∥ c)", "relative_intensity": 14, "raman_active": false, "kinetic_energy": "Al 47%, Mg 28%, C 25%"}, {"frequency_cm-1": 586, "symmetry": "A1g", "relative_intensity": null, "raman_active": true, "kinetic_energy": "C 88%"}, {"frequency_cm-1": 654, "symmetry": "Eg", "relative_intensity": null, "raman_active": true, "kinetic_energy": "C 71%, Al 29%", "motion": "stretches Al–C"}, {"frequency_cm-1": 659, "symmetry": "Eu (⊥ c)", "relative_intensity": 100, "raman_active": false, "kinetic_energy": "C 68%, Al 31%", "motion": "stretches Al–C"}]}, "structure": {"cell": {"a": 3.373, "c": 5.784}, "sites": [["Mg", "1a", 0, 0, 0], ["Al", "2d", "1/3", "2/3", 0.3505], ["C", "2d", "1/3", "2/3", 0.7296]], "relaxed_in": "r²SCAN", "starting_structure": "a measured one from the Crystallography Open Database"}, "ground_state": {"method": "r²SCAN", "program": "dft", "energy_above_hull_meV_per_atom": 0, "magnetic_order": "none"}, "notes_on_the_results": {"notes": ["The Born charges, as means over directions and each element's atoms, are 2.27 for Mg, 2.15 for Al and −3.29 for C."]}, "run_times": {"this_property": ["r²SCAN DFPT Γ-point phonons, permittivity and Born charges with their ground state (5 atoms, 196 k-points, 600-point k-mesh for the field's response in a reduced basis): 71 s on 4 vCPUs (AMD EPYC)."]}}